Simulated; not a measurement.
{"formula": "Ti3AlC2", "space_group": "P6_3/mmc", "property": "the elastic constants, and the bulk, shear and Young's moduli", "method": {"name": "small strains, starting from the crystal as relaxed in rev-vdW-DF2", "program": "VASP 6.6.1", "run_in": "rev-vdW-DF2", "as_run": ["VASP strained the relaxed crystal, in rev-vdW-DF2."], "in_general": "The cell is strained slightly along each independent direction, its atoms are relaxed, and the elastic constants are read from the stresses, in the ground state's own method and magnetic order. The moduli are Hill's means for a dense polycrystal at 0 K. They say how a perfect crystal gives at first, and nothing of when it yields or breaks. Our DFT code, VASP or ABINIT gives the forces and stresses, and our own scripts fit the constants to them. Outside our DFT code they also relax the atoms, and they correct VASP's stress for its cutoff."}, "notes": ["VASP strained the relaxed crystal, in rev-vdW-DF2."], "values": {"bulk_modulus_in_GPa": 162, "shear_modulus_in_GPa": 130, "Young's_modulus_in_GPa": 308}, "structure": {"cell": {"a": 3.068, "c": 18.561}, "sites": [["Ti", "2a", 0, 0, 0], ["Ti", "4f", "1/3", "2/3", 0.1271], ["Al", "2b", 0, 0, 0.25], ["C", "4f", "1/3", "2/3", 0.5694]], "relaxed_in": "rev-vdW-DF2", "starting_structure": "a calculated one from the Materials Project"}, "notes_on_the_results": {"notes": ["Elastic constants in GPa (atoms relaxed under strains of about 2%, x along a and y in the plane of a and b): C₁₁ = 362, C₁₂ = 77.7, C₁₃ = 72.5, C₃₃ = 300, C₄₄ = 122.", "A polycrystal, by Hill's mean: bulk modulus 162 GPa, shear modulus 130 GPa, Young's modulus 308 GPa, Poisson's ratio 0.18."]}, "run_times": {"this_calculation": ["The learned potential PET-OMat, finite-difference Hessian to precondition DFT's relaxation, 4 runs (12 atoms): 11 s each on 4 vCPUs (AMD EPYC), summing to 44 s.", "VASP, rev-vdW-DF2 relaxation in a fixed cell for the elastic constants, 4 runs (12 atoms, 1,444 k-points, 3 steps): 10 to 33 min each on 16 vCPUs, summing to 85 min.", "Together these used 23 vCPU-hours."]}}